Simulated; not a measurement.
{"formula": "AcPuN2Br", "space_group": "P2_1/m", "property": "orbital make-up of the electronic states", "method": {"name": "r²SCAN, with Löwdin's projections of the states", "program": "our DFT code", "known_error": "In our tests on 61 crystals, our DFT code and VASP agreed within 0.05 eV on a centre and 1 point on a share nine times in ten, but another choice of orbitals often changes a share by 10 to 60% of itself, and typically moves a centre by 0.1 eV, or by 0.3 for an early metal's d and 0.7 for a metal's p."}, "notes": ["Our DFT code projects the states on free atoms' orbitals, made orthogonal by Löwdin's method, and our own script averages over energy, so counts and shares are approximate.", "A shell's centre is the mean energy of the middle 80% of its filled states, over all its element's atoms, and its marks are the means around their 10% and 90% points. Its count includes its share of the bonds, so a formally empty shell has one too.", "What a shell has below the lowest energy that is counted, as in the 2s bands of N, O and F, is left out, so its count can be short.", "Energies are from the valence-band top, and states are counted down to −12 eV. A shell may have gaps between its marks, so its centre is a mean and needn't be a level. Weight in a distant band can pull a mark far out, and the centre too.", "In reality the 5f states of Pu are much changed by spin–orbit coupling and by correlation, which are left out, so their figures are only a rough guide.", "The shares of the highest filled and the lowest empty state are means over any states that are degenerate with them. Those within 0.3 eV can differ, since a flatter band nearby can outweigh that state.", "The rest of the states lies in shells that aren't named, such as most elements' outer s, or in no orbital, as between the atoms. Most metals' empty p shells aren't projected on, so their neighbours' counts and shares take in part of that weight.", "The d shells of Ac and Pu are wide enough to take in part of the neighbours' states, so their weight in the filled states can be too high.", "The f shell of Ac is empty in the free atom, so its count is mixed in from other states, and its weight in the filled states depends much on the projection.", "These states are calculated without spin–orbit coupling, which would split Br 4p.", "The remaining notes are on the crystal's structure and ground state.", "A partly filled 5f shell has several states in r²SCAN, and a calculation can end in one that is up to 0.1 eV per atom above the lowest, with another gap and another ranking of the magnetic orders.", "r²SCAN puts the filled 5f levels of plutonium too high and the empty ones too low, so the real gap may be much wider than r²SCAN's, as it was by 1.5 to 2 eV in our tests of three dioxides.", "With spin–orbit coupling a gap in r²SCAN is usually too narrow, so it needn't be nearer the real one than the gap without.", "r²SCAN can choose the wrong magnetic order, or give one to a crystal that really has none."], "caution": "The crystal's structure or ground state is in some doubt; see the notes after the results.", "structure": {"cell": {"a": 7.606, "b": 4.279, "c": 8.014, "beta": 110.73}, "sites": [["Ac", "2e", 0.1717, 0.25, 0.4315], ["Pu", "2e", 0.1418, 0.25, 0.9297], ["N", "2e", 0.0002, 0.25, 0.6468], ["N", "2e", 0.9498, 0.25, 0.0817], ["Br", "2e", 0.5257, 0.25, 0.2624]], "relaxed_in": "r²SCAN", "starting_structure": "a calculated one from the Alexandria database"}, "values": {"filled_shells": {"Ac 6d": {"electrons_per_atom": 1.4, "centre_eV": -2.99, "lower_mark_eV": -7.5, "upper_mark_eV": -1.6}, "Ac 5f": {"electrons_per_atom": 0.4, "centre_eV": -2.7, "lower_mark_eV": -7.7, "upper_mark_eV": -1.0}, "Pu 6d": {"electrons_per_atom": 1.7, "centre_eV": -3.08, "lower_mark_eV": -6.8, "upper_mark_eV": -1.3}, "Pu 5f": {"electrons_per_atom": 5.0, "centre_eV": -1.27, "lower_mark_eV": -2.8, "upper_mark_eV": -0.3}, "N 2p": {"electrons_per_atom": 3.7, "centre_eV": -2.39, "lower_mark_eV": -3.5, "upper_mark_eV": -1.3}, "Br 4p": {"electrons_per_atom": 5.3, "centre_eV": -4.39, "lower_mark_eV": -4.8, "upper_mark_eV": -3.4}}, "shares_within_0.3_eV_of_the_valence_band_top_percent": {"Pu 5f": 70, "N 2p": 19, "Pu 6d": 5, "Ac 6d": 1, "Ac 5f": 1, "Br 4p": 1, "the rest": 3}, "shares_within_0.3_eV_of_the_conduction_band_bottom_percent": {"Pu 5f": 86, "N 2p": 5, "Pu 6d": 3, "Ac 6d": 3, "Ac 5f": 1, "Br 4p": 1, "the rest": 1}, "shares_of_the_highest_filled_state_percent": {"Pu 5f": 58, "N 2p": 26, "Pu 6d": 8, "Ac 5f": 2, "Br 4p": 1, "Ac 6d": 1, "the rest": 4}, "shares_of_the_lowest_empty_state_percent": {"Pu 5f": 93, "Pu 6d": 3, "Ac 6d": 2, "N 2p": 1}}, "ground_state": {"method": "r²SCAN", "program": "our DFT code", "energy_above_hull_meV_per_atom": 9, "magnetic_order": "antiferromagnetic", "kind_of_order_is_decided_in_this_method": false}, "notes_on_the_results": {"notes": ["The remaining notes are on the crystal's structure and ground state.", "The ground state's moments on plutonium are the spins alone, without the orbital moments that spin–orbit coupling brings. The real moments on plutonium, and their order, may be quite different, or they may vanish.", "The magnetic order is undecided, since the lowest states are too close to rank with confidence."]}, "run_times": {"this_property": ["Our DFT code, r²SCAN single point with density of states (20 atoms, 84 k-points, 364-point k-mesh for the density of states, spin-polarised): 2.1 min on 16 vCPUs (Intel Xeon)."]}}